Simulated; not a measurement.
{"formula": "TiPd6In", "space_group": "P4/mmm", "property": "relaxed structure and formation energy", "method": {"name": "r²SCAN", "program": "dft", "known_error": "On alloys and other crystals with few anions or none in our tests, it missed measured formation enthalpies by 0.05 eV per atom and volumes by 1.5% on average. Its competing phases and elements may have used any of our builds. Put on one zero, their energies agreed within 0.13 meV per atom in nine of ten, but about one magnetic run in fifty ended in another state."}, "notes": ["A learned potential took the relaxation's first steps, and DFT finished it. No distortion of lower symmetry was looked for, except any that an order of spins or orbitals brings, so the crystal may be unstable against one.", "The hull is built from a list of measured and predicted phases of these elements, in the same method. Most of those were relaxed by a learned potential and then loosely by DFT, which in a few left the potential's cell as it was.", "In our tests the cohesive energies of 22 transition metals missed by 0.4 eV per atom on average, and a compound carries its elements' errors in proportion.", "The states at the Fermi level are averaged over about 0.1 eV.", "A label such as Pd1 counts that element's sites, in the structure's order.", "The formation energy is relative to ω-Ti (lower in r²SCAN than its usual form), fcc Pd (ferromagnetic in r²SCAN, unlike the real metal; the moments lower that metal by about 10 meV per Pd atom) and tetragonal In.", "Our list of phases has no other structure of this formula, so none was compared."], "structure": {"cell": {"a": 3.949, "c": 7.884}, "sites": [["Ti", "1a", 0, 0, 0], ["Pd", "1c", 0.5, 0.5, 0], ["Pd", "1d", 0.5, 0.5, 0.5], ["Pd", "4i", 0, 0.5, 0.239], ["In", "1b", 0, 0, 0.5]], "relaxed_in": "r²SCAN", "before_relaxation": {"source": "a calculated one from the Alexandria database", "space_group": "P4/mmm", "cell": {"a": 3.986, "c": 7.956}, "sites": [["Ti", "1a", 0, 0, 0], ["Pd", "1c", 0.5, 0.5, 0], ["Pd", "1d", 0.5, 0.5, 0.5], ["Pd", "4i", 0, 0.5, 0.2387], ["In", "1b", 0, 0, 0.5]]}}, "values": {"formation_energy_eV_per_atom": -0.602, "energy_above_hull_meV_per_atom": 0, "cohesive_energy_eV_per_atom": 4.56, "band_gap_eV": 0.0, "states_at_fermi_level_per_eV_per_atom": 0.34, "unenhanced_sommerfeld_coefficient_mJ_per_K2_per_mol_of_atoms": 0.81, "density_g_per_cm3": 10.82, "volume_Å3_per_atom": 15.37, "magnetic_order": "none", "dimensions_of_bonding": 3, "is_polar": false, "nearest_neighbours_Å": {"Pd–Pd": 2.73, "Ti–Pd": 2.73, "Pd–In": 2.79}, "neighbours": {"Ti": "12 Pd (8 at 2.73 and 4 at 2.79 Å) [cuboctahedron]", "Pd1": "8 Pd at 2.73 Å and 4 Ti at 2.79 Å [cuboctahedron]", "Pd2": "4 In at 2.79 Å and 8 Pd at 2.85 Å [cuboctahedron]", "Pd3": "2 Ti at 2.73 Å, 8 Pd (2 at 2.73, 4 at 2.79 and 2 at 2.85 Å) and 2 In at 2.85 Å [cuboctahedron]", "In": "12 Pd (4 at 2.79 and 8 at 2.85 Å) [cuboctahedron]"}, "shortest_distances_of_other_pairs_Å": {"Ti–In": 3.94, "Ti–Ti": 3.95, "In–In": 3.95}, "lowest_mixture_of_other_formulas": [{"formula": "Ti2Pd9In", "space_group": "P4/mmm", "share_of_atoms": 0.75, "formation_energy_eV_per_atom": -0.624, "structure_is_from": "Alexandria"}, {"formula": "Pd3In", "space_group": "I4/mmm", "share_of_atoms": 0.25, "formation_energy_eV_per_atom": -0.503, "structure_is_from": "the Materials Project"}], "energy_above_that_mixture_meV_per_atom": -8}, "notes_on_the_results": {"notes": ["The relaxed crystal is itself among the listed phases, one from Alexandria.", "No lower state came from starting with parallel or opposed spins."]}, "run_times": {"relaxation_and_ground_state": ["The learned potential PET-MAD, first guess at the structure, which DFT may not use (8 atoms): 11 s on 4 vCPUs (AMD EPYC).", "r²SCAN single point, 11 runs: from 7 s (8 atoms, 294 k-points, light settings) to 30 s (16 atoms, 196 k-points, spin-polarised, light settings) on 4 vCPUs (AMD EPYC), summing to 2.6 min.", "r²SCAN single point (16 atoms, 150 k-points, spin-polarised, light settings): 15 s on 16 vCPUs (AMD EPYC).", "r²SCAN relaxation (8 atoms, 294 k-points, 5 steps): 15 s on 4 vCPUs (AMD EPYC).", "r²SCAN single point with band energies (8 atoms, 384 k-points, bands at 186 k-points): 16 s on 4 vCPUs (AMD EPYC).", "Together these used 17 vCPU-minutes."]}}